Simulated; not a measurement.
{"material": "amorphous SiO₂/largely crystalline HfO₂ with an oxide layer of 75% B and 25% Tm", "family": "dipole layers between amorphous silica and largely crystalline hafnia", "design": {"dopant": "Tm", "codopant": "B", "share": 75}, "added_cations_1e14_per_cm2": {"B": 5.44, "Tm": 1.81}, "method": "Learned potentials made this structure. NEP89 quenched the two films, and PET-MAD relaxed them, and then, with every mass set to 25 u, melted the middle of the stack at 5000 K, held it at 3200 K for 4.5 ps, cooled it to 1400 K in 9 ps and then to 100 K, and relaxed it. r²SCAN in our DFT code at 500 eV (PAW, Γ point, dipole correction) then relaxed it for up to 12 steps, towards 0.12 eV/Å. Atoms tagged 0 stayed where the potentials put them, and those tagged 2 moved as one body. The undoped stacks' and crystalline oxides' values were calculated beforehand in our DFT code, with the same PAW files. A threshold shift is the vacuum step of a blank, which is the same stack with a layer of HfO₂, less this stack's. The learned potential is poor for open 4f shells, so it melted Lu in place of Tm, and only the DFT relaxation tells the two apart. There Tm is trivalent, with its 4f electrons held in the core, so their levels are left out of the gap.", "check_against_measurements": "This method missed its check: for six elements, differences between mean shifts were 0.32 V off, where 0.25 was allowed and predicting no change gives 0.44. That supports a large change's direction, and not its size. The other quantities are unchecked. No measured shift was compared for B. No measured shift was compared for Tm.", "limits": "There is no silicon channel, gate metal or fixed charge, and the layer was put at the interface by hand. The potentials have no explicit long-range electrostatics. PET-MAD's energies favour large dipoles more than r²SCAN's do, so it probably exaggerates differences between layers. The slab's free faces can set its gap. The melt's height is fixed by an assumed volume for each oxide, which the added thickness mostly repeats.", "note": "This is one small glass. Its step scatters from glass to glass by 0.6 to 1.2 V, depending on the layer, so only the mean of many is a prediction. A state's shares are as our DFT code divides it among the atoms, and another division would give other shares.", "caution": "Some of these results are doubtful; see the notes after them.", "zero_of_the_shifts": "The blank only adds HfO₂ to HfO₂, which should shift nothing, yet its vacuum step lies 0.26 ± 0.05 V from that of the stack with no layer, for an unknown cause. So the zero of these shifts is unsure by about that much, and those from the blank were mostly more negative than the measured ones. This layer's mean shift is negative from the blank and positive from the stack with no layer, so the calculation doesn't show which way it moves a threshold.", "threshold_shift_of_all_cells_V": {"mean": -0.228, "standard_error": 0.086, "cells": 127, "mean_from_the_stack_with_no_layer": 0.036}, "r2SCAN": {"vacuum_step_hafnia_less_silica_eV": -3.152, "slab_gap_eV": 2.336, "highest_filled_state_shares": {"Si": 0.04, "O": 0.96, "Hf": 0.0, "B": 0.0, "Tm": 0.0}, "lowest_empty_state_shares": {"Si": 0.0, "O": 0.38, "Hf": 0.62, "B": 0.0, "Tm": 0.0}, "threshold_shift_V": 1.373, "largest_force_left_eV_per_angstrom": 0.119, "dopants": {"B": {"effective_coordination_number": 2.95, "oxygen_bond_angstrom": 1.371, "share_of_its_oxygens_on_Si": 0.5, "share_of_its_oxygens_on_Hf": 0.5}, "Tm": {"effective_coordination_number": 4.64, "oxygen_bond_angstrom": 2.179, "share_of_its_oxygens_on_Si": 0.75, "share_of_its_oxygens_on_Hf": 0.25}}, "Si_O_Si_bridges": 40, "oxygens_on_one_Si": 17, "O_O_bonds": 0}, "structure_from_the_learned_potentials": {"cell_angstrom": [10.5, 10.5, 29.0], "elements": "Si O O Si O O O O O O O O O O Si O O O O Si O Si O Si O O O Si O O Si O Si Si O O O O O Si O O Si Si Si Si Si O O O O O O Si Si O O O Si Si Si Si O O O O O O Si Si O O O O O Hf O O Hf Hf O O O Hf Hf O Hf O Hf O O Hf O O O O O O O O O O Hf Hf O Hf O Hf Hf Hf O O Hf O O O O O O O O Hf O O O O O O Hf O O Hf O Hf Hf O Hf O Hf Hf Hf O O O B O Tm B B B O O O O O O O O O B O Tm B O", "tags": "01100000110010110111111101010010011001101110101111100110110000110000011012222112121222122211122222122121112111112111221112112121122211112221212211111111111111111111", "positions_angstrom": [[5.218, 5.362, 8.095], [1.485, 6.49, 11.931], [8.839, 3.523, 9.48], [4.324, 3.213, 6.206], [1.137, 1.319, 6.021], [6.629, 0.207, 6.224], [0.399, 10.289, 8.176], [4.559, 6.758, 7.536], [3.299, 3.437, 10.059], [3.293, 0.137, 10.477], [2.836, 3.386, 5.564], [2.194, 7.564, 6.752], [0.712, 7.764, 9.817], [7.838, 1.337, 8.341], [1.808, 3.204, 9.453], [9.573, 5.92, 10.456], [4.456, 1.588, 6.334], [5.688, 9.291, 10.299], [6.814, 7.182, 10.859], [0.136, 3.132, 18.08], [2.708, 4.266, 12.196], [4.382, 9.865, 9.525], [5.788, 0.847, 12.411], [6.08, 2.345, 11.914], [0.028, 6.51, 5.603], [8.83, 1.212, 10.898], [10.154, 7.907, 7.757], [0.135, 7.032, 11.139], [5.563, 3.87, 5.33], [4.366, 4.037, 7.628], [1.726, 0.466, 10.82], [4.326, 9.26, 6.383], [7.028, 4.199, 6.031], [9.77, 4.828, 9.252], [8.608, 9.006, 9.8], [3.38, 8.829, 8.748], [7.637, 2.713, 6.24], [7.457, 9.402, 12.14], [1.493, 0.464, 12.45], [1.472, 2.885, 6.3], [4.236, 6.432, 11.838], [7.259, 0.193, 14.518], [7.204, 8.726, 10.62], [0.607, 7.782, 6.433], [2.826, 5.849, 12.501], [0.201, 0.11, 6.554], [6.457, 10.154, 13.239], [4.628, 3.024, 11.993], [0.228, 1.802, 19.058], [9.175, 3.828, 18.256], [10.002, 0.501, 14.113], [1.792, 2.91, 7.892], [9.182, 0.542, 6.243], [5.679, 6.072, 11.131], [8.114, 2.087, 9.783], [9.522, 5.233, 7.653], [6.634, 2.462, 10.417], [1.306, 1.92, 10.284], [10.381, 8.952, 8.989], [7.81, 1.194, 6.739], [5.103, 0.162, 6.776], [3.623, 8.076, 7.322], [0.829, 4.458, 9.571], [1.438, 4.186, 18.186], [5.194, 0.178, 8.384], [0.514, 9.245, 5.719], [6.644, 5.122, 7.326], [0.252, 3.848, 5.827], [9.777, 5.136, 6.066], [1.123, 0.535, 14.019], [0.515, 9.978, 10.443], [8.309, 4.967, 5.344], [5.345, 9.08, 13.72], [5.404, 8.422, 21.846], [5.405, 5.703, 21.661], [1.907, 6.958, 23.243], [1.906, 5.704, 21.661], [10.376, 6.811, 19.0], [8.824, 5.594, 19.5], [5.402, 1.702, 23.235], [2.275, 7.488, 18.756], [3.652, 0.409, 23.599], [3.609, 4.974, 19.716], [7.153, 9.54, 22.132], [0.154, 4.295, 22.149], [1.901, 3.177, 21.852], [5.186, 8.25, 15.449], [7.151, 2.85, 23.669], [8.901, 1.702, 23.237], [8.904, 3.181, 21.856], [0.221, 9.821, 19.925], [9.003, 0.378, 19.305], [7.53, 1.702, 19.955], [7.153, 8.104, 23.665], [1.897, 0.454, 21.648], [8.908, 5.708, 21.667], [8.901, 0.455, 21.648], [1.906, 8.424, 21.845], [3.157, 2.289, 19.392], [0.152, 2.849, 23.67], [5.402, 0.451, 21.647], [0.273, 2.582, 16.498], [3.654, 4.292, 22.141], [2.059, 0.737, 19.597], [7.733, 5.961, 17.726], [5.598, 5.703, 19.544], [3.655, 8.106, 23.664], [1.652, 5.738, 19.577], [6.742, 5.333, 16.058], [7.158, 2.911, 18.237], [0.834, 8.31, 16.254], [2.634, 2.181, 16.766], [5.405, 6.956, 23.244], [7.14, 4.36, 19.946], [6.962, 9.98, 19.614], [5.699, 1.45, 18.609], [7.151, 0.408, 23.604], [3.657, 5.661, 23.616], [8.955, 9.108, 18.11], [5.487, 9.326, 17.176], [7.277, 7.059, 19.831], [3.655, 9.541, 22.128], [5.486, 4.318, 17.892], [8.405, 1.278, 17.552], [7.155, 5.661, 23.622], [4.925, 6.151, 15.364], [8.905, 8.427, 21.854], [3.584, 9.808, 19.98], [0.485, 8.553, 18.178], [5.404, 3.176, 21.85], [0.162, 5.662, 23.625], [1.901, 1.702, 23.236], [2.002, 10.028, 17.963], [3.471, 3.578, 17.895], [7.087, 8.158, 18.069], [0.075, 4.607, 20.169], [0.156, 9.542, 22.13], [0.149, 0.408, 23.605], [8.907, 6.959, 23.25], [3.734, 8.857, 18.243], [7.154, 4.295, 22.146], [5.081, 7.276, 18.479], [3.652, 2.85, 23.665], [0.159, 8.105, 23.663], [7.013, 4.428, 13.154], [1.629, 1.926, 14.66], [9.572, 10.08, 12.022], [3.552, 3.557, 11.392], [3.607, 5.597, 15.243], [6.498, 0.829, 19.506], [7.446, 5.114, 14.242], [2.906, 6.008, 14.136], [5.349, 5.42, 9.688], [6.941, 7.521, 16.074], [6.43, 5.023, 12.089], [3.209, 4.81, 16.237], [7.06, 3.032, 13.099], [1.912, 9.796, 14.72], [7.265, 3.316, 16.235], [1.943, 8.836, 15.678], [9.89, 8.004, 12.157], [8.466, 1.587, 15.403], [1.554, 2.247, 15.975], [3.222, 8.419, 16.131]]}, "structure_after_r2SCAN": {"cell_angstrom": [10.5, 10.5, 29.0], "elements": "Si O O Si O O O O O O O O O O Si O O O O Si O Si O Si O O O Si O O Si O Si Si O O O O O Si O O Si Si Si Si Si O O O O O O Si Si O O O Si Si Si Si O O O O O O Si Si O O O O O Hf O O Hf Hf O O O Hf Hf O Hf O Hf O O Hf O O O O O O O O O O Hf Hf O Hf O Hf Hf Hf O O Hf O O O O O O O O Hf O O O O O O Hf O O Hf O Hf Hf O Hf O Hf Hf Hf O O O B O Tm B B B O O O O O O O O O B O Tm B O", "tags": "01100000110010110111111101010010011001101110101111100110110000110000011012222112121222122211122222122121112111112111221112112121122211112221212211111111111111111111", "positions_angstrom": [[5.218, 5.362, 8.095], [1.511, 6.503, 11.89], [8.931, 3.496, 9.477], [4.324, 3.213, 6.206], [1.137, 1.319, 6.021], [6.629, 0.207, 6.224], [0.399, 10.289, 8.176], [4.559, 6.758, 7.536], [3.324, 3.41, 10.058], [3.31, 0.171, 10.428], [2.836, 3.386, 5.564], [2.194, 7.564, 6.752], [0.737, 7.78, 9.809], [7.838, 1.337, 8.341], [1.829, 3.224, 9.441], [9.591, 5.92, 10.441], [4.456, 1.588, 6.334], [5.698, 9.277, 10.276], [6.845, 7.179, 10.802], [0.138, 3.083, 17.894], [2.74, 4.276, 12.176], [4.389, 9.86, 9.505], [5.824, 0.873, 12.304], [6.119, 2.38, 11.836], [0.028, 6.51, 5.603], [8.776, 1.218, 10.915], [10.154, 7.907, 7.757], [0.152, 7.031, 11.109], [5.563, 3.87, 5.33], [4.366, 4.037, 7.628], [1.743, 0.487, 10.743], [4.326, 9.26, 6.383], [7.028, 4.199, 6.031], [9.811, 4.833, 9.236], [8.641, 9.007, 9.756], [3.38, 8.829, 8.748], [7.637, 2.713, 6.24], [7.485, 9.383, 12.066], [1.573, 0.473, 12.373], [1.472, 2.885, 6.3], [4.278, 6.448, 11.843], [7.334, 0.198, 14.368], [7.226, 8.721, 10.55], [0.607, 7.782, 6.433], [2.844, 5.86, 12.448], [0.201, 0.11, 6.554], [6.49, 10.174, 13.112], [4.676, 3.06, 12.0], [0.218, 1.748, 18.866], [9.18, 3.787, 18.044], [10.094, 0.54, 14.042], [1.792, 2.91, 7.892], [9.182, 0.542, 6.243], [5.702, 6.087, 11.093], [8.132, 2.104, 9.755], [9.522, 5.233, 7.653], [6.652, 2.549, 10.343], [1.292, 1.946, 10.263], [10.381, 8.952, 8.989], [7.81, 1.194, 6.739], [5.103, 0.162, 6.776], [3.623, 8.076, 7.322], [0.885, 4.508, 9.56], [1.453, 4.107, 18.006], [5.194, 0.178, 8.384], [0.514, 9.245, 5.719], [6.644, 5.122, 7.326], [0.252, 3.848, 5.827], [9.777, 5.136, 6.066], [1.21, 0.561, 13.914], [0.526, 9.992, 10.422], [8.309, 4.967, 5.344], [5.365, 9.118, 13.601], [5.383, 8.332, 21.619], [5.384, 5.613, 21.434], [1.886, 6.867, 23.016], [1.885, 5.614, 21.434], [10.374, 6.719, 18.741], [8.824, 5.546, 19.283], [5.381, 1.612, 23.008], [2.255, 7.427, 18.56], [3.631, 0.319, 23.372], [3.605, 4.921, 19.501], [7.132, 9.449, 21.905], [0.133, 4.204, 21.922], [1.88, 3.087, 21.626], [5.173, 8.185, 15.255], [7.129, 2.759, 23.442], [8.88, 1.612, 23.01], [8.882, 3.09, 21.629], [0.208, 9.749, 19.709], [8.994, 0.321, 19.069], [7.502, 1.621, 19.73], [7.132, 8.013, 23.438], [1.876, 0.363, 21.421], [8.887, 5.618, 21.441], [8.879, 0.365, 21.422], [1.885, 8.334, 21.618], [3.161, 2.226, 19.29], [0.13, 2.758, 23.444], [5.381, 0.361, 21.42], [0.291, 2.552, 16.314], [3.632, 4.202, 21.915], [2.048, 0.668, 19.377], [7.711, 5.927, 17.543], [5.606, 5.647, 19.324], [3.634, 8.015, 23.437], [1.643, 5.672, 19.352], [6.795, 5.312, 15.842], [7.154, 2.869, 18.023], [0.827, 8.249, 16.041], [2.623, 2.079, 16.684], [5.384, 6.865, 23.017], [7.148, 4.289, 19.739], [6.928, 9.917, 19.361], [5.689, 1.398, 18.341], [7.129, 0.317, 23.377], [3.636, 5.57, 23.389], [8.941, 9.047, 17.912], [5.463, 9.265, 16.976], [7.266, 7.002, 19.637], [3.634, 9.45, 21.901], [5.497, 4.244, 17.724], [8.432, 1.245, 17.337], [7.134, 5.57, 23.395], [4.956, 6.064, 15.213], [8.884, 8.336, 21.627], [3.562, 9.738, 19.768], [0.464, 8.482, 17.953], [5.383, 3.086, 21.623], [0.141, 5.571, 23.398], [1.879, 1.612, 23.009], [1.982, 9.96, 17.75], [3.503, 3.481, 17.758], [7.064, 8.118, 17.858], [0.061, 4.538, 19.951], [0.134, 9.452, 21.903], [0.128, 0.317, 23.378], [8.886, 6.869, 23.023], [3.713, 8.783, 18.029], [7.132, 4.204, 21.92], [5.066, 7.228, 18.297], [3.63, 2.759, 23.438], [0.138, 8.015, 23.437], [7.127, 4.433, 13.034], [1.734, 1.957, 14.524], [9.594, 10.075, 11.99], [3.59, 3.56, 11.381], [3.62, 5.543, 15.139], [6.478, 0.766, 19.241], [7.619, 5.134, 14.094], [2.892, 6.022, 14.088], [5.327, 5.414, 9.686], [6.947, 7.506, 15.872], [6.475, 5.03, 12.024], [3.236, 4.73, 16.122], [7.152, 3.038, 13.009], [1.967, 9.821, 14.635], [7.274, 3.305, 16.051], [1.951, 8.789, 15.507], [9.909, 7.996, 12.139], [8.526, 1.652, 15.173], [1.589, 2.225, 15.838], [3.214, 8.324, 15.953]]}, "notes_on_the_results": {"known_limit": "Where our DFT code holds a lanthanide's 4f shell in the core, it uses pslibrary's PAW files with an added f projector. That projector was set by agreement with VASP, so a repeat in VASP isn't wholly independent. "}, "run_times": ["melt and quench of 2 cells with the learned potential PET-MAD, 64 runs (164 atoms): 2,099 to 4,952 s each on 4 vCPUs (AMD EPYC, Intel Xeon).", "r²SCAN relaxation in our DFT code, 128 runs (164 atoms): 104 to 811 s each on 16 vCPUs (AMD EPYC, Intel Xeon).", "HSE06 single point in our DFT code, 4 runs (164 atoms): 453 to 1,046 s each on 16 vCPUs (AMD EPYC, Intel Xeon)."]}